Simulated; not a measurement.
{"formula": "BN", "space_group": "F-43m", "property": "a dopant's or impurity's charge states, levels and formation energy", "of": {"defect": "C on N's site"}, "series": ["Guests on N's site in BN (F-43m)", "C on N's site in different crystals"], "results": {"r²SCAN": {"method": {"name": "r²SCAN supercell at one k-point, searched from several starting structures in PBEsol, with more supplied afterwards, corrected for its size, and set against HSE06's band edges, with the energies of the states that are stable or nearly so from a larger supercell of 280 atoms", "program": "VASP 6.6.1 for the supercells and the alignment of the band edges, and our DFT code for the host's permittivities, gap in HSE06 and competing phases, with our own scripts for the search, the relaxations and the size correction", "known_error": "As it's run here, 23 levels of single acceptors were 0.20 eV from measured ones on average, or 48% of their mean depth, and mostly too deep. It gave no value for 1 more, which may be the harder ones. The tests of the method as it's run here weren't blind: the calculation, and our rules for which values count, were refined after results on those cases had been seen, though nothing was fitted to them. With earlier builds and no larger supercell, a blind test missed our pass mark on 15 acceptors, whose depths were 0.20 eV from measured ones on average (75% of the mean depth), and mostly too large. Localised holes have come out as much as 0.8 eV too deep, which for Zn in Ga₂O₃ was 108% of the measured depth. Formation energies were checked only for 8 interstitial 3d metals in Si, and were 0.43 eV (16%) from measured ones on average, and mostly too low.", "formation_energies": "They are VASP's, all lowered by 0.10 eV, which is our DFT code's difference from it on single points at a charge of −1, each with its own elements. That is because VASP's PAW files here are lighter."}, "values": {"host_band_gap_in_HSE06_eV": 5.79, "stable_charges": [1, 0, -1], "transition_levels": [{"charges": "+1/0", "above_valence_band_eV": null, "below_conduction_band_eV": null}, {"charges": "0/-1", "rests_on": "the carrier's orbital in the distorted cell without it, which avoids self-interaction", "above_valence_band_eV": 1.31, "below_conduction_band_eV": 4.48, "kind": "hole localised at the defect"}], "formation_energy_with_fermi_level_at_valence_band_top_eV": {"+1": 1.8, "0": 2.32, "-1": 3.64}, "formation_energy_with_fermi_level_in_mid_gap_eV": 0.74, "growth_for_these_energies": {"favours_the_defect": "most", "chemical_potentials_from_elements_at_0_K_eV": {"C": 0.0, "N": -2.47}, "in_equilibrium_with": ["elemental C", "solid B₄C from the Materials Project"]}, "unpaired_electrons": {"+1": 0, "0": 1, "-1": 0}}, "bader_charges": {"method": "Bader's partition of r²SCAN's density in our DFT code, on VASP's structures and spins, in units of e. They are usually much smaller than formal charges.", "by_the_cell's_charge": {"+1": {"guest": -1.97, "atom_that_it_replaces": -2.26, "nearest_neighbours": [{"element": "B", "count": 4, "mean_charge": 2.17, "in_the_perfect_crystal": 2.26}]}, "−1": {"guest": -2.63, "atom_that_it_replaces": -2.26, "nearest_neighbours": [{"element": "B", "count": 4, "mean_charge": 2.17, "in_the_perfect_crystal": 2.26}]}}}, "second_code": {"method": "Our DFT code repeated the stable states in r²SCAN as single points on VASP's structures and spins, with its own PAW files and its own energies of the elements. It then searched each for a lower electronic state, with the spin free and the atoms held. The structures, the band edges, any change in a larger supercell and any hydrogen-like estimate are taken from the first calculation, so those aren't checked. For a localised carrier only the closed shell at its structure was repeated, since its energy is taken from that.", "levels_above_valence_band": {"(0/−1)": {"VASP_eV": 1.31, "dft_eV": 1.32, "difference_as_percent_of_the_gap": 0.2}}, "formation_energy_from_the_elements_in_mid_gap": {"VASP_eV": 3.32, "dft_eV": 3.21, "difference_as_percent": -3.2}, "search_by_charge": {"+1": "It found no state more than 0.05 eV lower.", "−1": "It found no state more than 0.05 eV lower."}}}, "HSE06": {"method": {"name": "HSE06 supercell at one k-point, with the atoms relaxed from where r²SCAN left them after a search in PBEsol, and from the structures that were supplied afterwards, and corrected for its size, with r²SCAN's changes of energy in a larger supercell of 280 atoms", "program": "Our DFT code, after the semilocal runs in VASP 6.6.1, with our own scripts for the search, the relaxations and the size correction", "known_error": "As it's run here, 22 levels of single acceptors were 0.12 eV from measured ones on average, or 29% of their mean depth. It gave no value for 2 more, which may be the harder ones. The tests of the method as it's run here weren't blind: the calculation, and our rules for which values count, were refined after results on those cases had been seen, though nothing was fitted to them. It usually binds a localised hole less deeply than the study in r²SCAN does."}, "values": {"host_band_gap_eV": 5.79, "stable_charges": [1, 0, -1], "transition_levels": [{"charges": "+1/0", "above_valence_band_eV": 0.21, "below_conduction_band_eV": 5.58}, {"charges": "0/-1", "above_valence_band_eV": 1.06, "below_conduction_band_eV": 4.73}], "capture_of_a_carrier": {"charge_before": 0, "captures": "electron", "zero_phonon_line_eV": 4.73, "relaxation_energy_eV": 0.7, "mean_phonon_energy_meV": 138, "huang_rhys_factor": 5.0, "classical_barrier_to_nonradiative_capture_eV": 5.85, "emission_peak_if_radiative_eV": 4.03, "emission_width_at_300_K_eV": 0.73}}}, "DD-RSH-CAM": {"method": {"name": "DD-RSH-CAM supercell at one k-point, with the atoms relaxed from where r²SCAN left them after a search in PBEsol, and from the structures that were supplied afterwards, and corrected for its size, with r²SCAN's changes of energy in a larger supercell of 280 atoms", "program": "Our DFT code, after the semilocal runs in VASP 6.6.1, with our own scripts for the search, the relaxations and the size correction", "known_error": "As it's run here, 20 levels of single acceptors were 0.53 eV from measured ones on average, or 122% of their mean depth, and mostly too deep. We count that as a miss. It gave no value for 4 more, which may be the harder ones. The tests of the method as it's run here weren't blind: the calculation, and our rules for which values count, were refined after results on those cases had been seen, though nothing was fitted to them. Localised holes have come out over 1 eV too deep, which for Li in MgO is over 150% of the measured depth."}, "values": {"host_band_gap_eV": 6.54, "stable_charges": [1, 0, -1], "transition_levels": [{"charges": "+1/0", "above_valence_band_eV": 0.71, "below_conduction_band_eV": 5.83}, {"charges": "0/-1", "above_valence_band_eV": 1.49, "below_conduction_band_eV": 5.05}], "capture_of_a_carrier": {"charge_before": 0, "captures": "electron", "zero_phonon_line_eV": 5.05, "relaxation_energy_eV": 0.77, "mean_phonon_energy_meV": 138, "huang_rhys_factor": 5.6, "classical_barrier_to_nonradiative_capture_eV": 5.95, "emission_peak_if_radiative_eV": 4.28, "emission_width_at_300_K_eV": 0.77}}}}, "agreement": "The functionals r²SCAN, HSE06 and DD-RSH-CAM agree that this defect can turn positive (a donor level) or negative (an acceptor level), and that it is stable at a charge of +1, 0 and −1. A level counts here however deep it is, and needn't dope the crystal. Of the levels that can be compared, (+1/0) differs most: HSE06 and DD-RSH-CAM put it 4% and 11% of the way up their gaps, and differ by 7% of the gap. Levels that aren't settled in r²SCAN are left out of this comparison, and may differ more. These results aren't independent: they share the structures that were supplied, the hybrids otherwise start from r²SCAN's structures and spins, or from each other's, and try no other charge, and r²SCAN takes HSE06's band edges.", "formation_energy_from_the_elements_in_mid_gap": {"about": "The guest comes from its element at 0 K, and any atom that it replaces returns to its own, so no compound limits their chemical potentials. The Fermi level is in the middle of HSE06's gap, and each method has its own lowest charge there. The elements have r²SCAN's structures and magnetic orders in each method, but for weak moments and moves worth under 0.05 eV, and any change that r²SCAN found in a larger supercell is added in each. Unless it's noted otherwise, the r²SCAN and rev-vdW-DF2 values are VASP's, shifted by our DFT code's difference from it on single points in r²SCAN. The HSE06 value comes from the same code and supercells as its levels, with no dispersion forces. The rev-vdW-DF2 value comes from single points in VASP on r²SCAN's structures and spins, at each charge within 0.5 eV of the lowest in r²SCAN. HSE06's and rev-vdW-DF2's formation energies haven't been checked against measurements.", "r²SCAN": {"program": "VASP, shifted towards our DFT code", "charge": -1, "energy_eV": 3.21}, "HSE06": {"program": "our DFT code", "charge": -1, "energy_eV": 3.06, "by_charge_with_fermi_level_at_valence_band_top_eV": {"+1": 4.68, "0": 4.89, "−1": 5.95}}, "rev-vdW-DF2": {"program": "VASP, shifted towards our DFT code", "charge": -1, "energy_eV": 3.1}, "agreement": {"on_the_sign": "they agree", "spread_eV": 0.15, "spread_as_percent_of_the_mean_size": 5}}, "explaining_quantities": {"about": "These are for the first supercell, and the charges that came out stable, except those whose energy is only an estimate. Each functional relaxes from the last one's structure, and stops once it's predicted to gain under 8 meV more (16 in r²SCAN, after its first step), so distances may be a few hundredths of an Å off its own minimum, or still the last one's. One k-point can split bonds that should be equal, by as much as 6% for a soft centre in a narrow gap, and so a splitting of that size doesn't show a real distortion. A guest's move off its site may be false too. Orbitals are Kohn–Sham ones at the supercell's one k-point, which misses the band edges, and count from that functional's own valence-band top with no correction for the cell's charge, so they aren't transition levels. The nearest atoms needn't all be bonded.", "host_band_edges_on_r²SCAN's_structure_with_the_mean_potentials_aligned": {"r²SCAN": {"valence_band_top_eV": 0.0, "conduction_band_bottom_eV": 4.98}, "HSE06": {"valence_band_top_eV": -0.7, "conduction_band_bottom_eV": 5.09}}, "host_static_permittivity_in_r²SCAN_principal_values": [6.9, 6.9, 6.9], "r²SCAN": {"moments_and_shares": "within VASP's atomic spheres", "nearest_atoms_of_the_replaced_atom_Å": {"B": [1.56, 1.56, 1.56, 1.56]}, "by_charge": {"+1": {"nearest_atoms_Å": {"B": [1.55, 1.55, 1.56, 1.87]}, "guest_off_its_site_Å": 0.15, "largest_move_of_a_host_atom_Å": 0.16, "the_cell's_moment_μB": 0, "highest_filled_orbital": {"eV": -0.3, "percent_on_the_guest": 6}, "lowest_empty_orbital": {"eV": 0.49, "percent_on_the_guest": 22}}, "0": {"nearest_atoms_Å": {"B": [1.56, 1.56, 1.58, 1.71]}, "guest_off_its_site_Å": 0.08, "largest_move_of_a_host_atom_Å": 0.07, "percent_of_the_trapped_carrier_on_the_guest": 31}, "-1": {"no_atom_moved_in_this_functional": true, "nearest_atoms_Å": {"B": [1.55, 1.55, 1.55, 1.55]}, "guest_off_its_site_Å": 0.0, "largest_move_of_a_host_atom_Å": 0.02, "the_cell's_moment_μB": 0, "highest_filled_orbital": {"eV": 0.39, "percent_on_the_guest": 16}, "lowest_empty_orbital": {"eV": 5.83, "percent_on_the_guest": 0}}}}, "HSE06": {"moments_and_shares": "Hirshfeld's and Voronoi's, in our DFT code", "nearest_atoms_of_the_replaced_atom_Å": {"B": [1.56, 1.56, 1.56, 1.56]}, "by_charge": {"+1": {"nearest_atoms_Å": {"B": [1.55, 1.55, 1.55, 2.1]}, "guest_off_its_site_Å": 0.25, "largest_move_of_a_host_atom_Å": 0.29, "the_cell's_moment_μB": 0, "highest_filled_orbital": {"eV": -0.3, "percent_on_the_guest": 3}, "lowest_empty_orbital": {"eV": 1.67, "percent_on_the_guest": 37}}, "0": {"nearest_atoms_Å": {"B": [1.55, 1.55, 1.65, 1.64]}, "guest_off_its_site_Å": 0.06, "largest_move_of_a_host_atom_Å": 0.07, "the_cell's_moment_μB": 1, "moment_on_the_guest_μB": 0.31, "highest_filled_orbital": {"eV": 0.04, "percent_on_the_guest": 8}, "lowest_empty_orbital": {"eV": 1.4, "percent_on_the_guest": 30}}, "-1": {"no_atom_moved_in_this_functional": true, "nearest_atoms_Å": {"B": [1.55, 1.55, 1.55, 1.55]}, "guest_off_its_site_Å": 0.0, "largest_move_of_a_host_atom_Å": 0.02, "the_cell's_moment_μB": 0, "highest_filled_orbital": {"eV": 0.37, "percent_on_the_guest": 18}, "lowest_empty_orbital": {"eV": 6.67, "percent_on_the_guest": 0}}}}, "DD-RSH-CAM": {"moments_and_shares": "Hirshfeld's and Voronoi's, in our DFT code", "nearest_atoms_of_the_replaced_atom_Å": {"B": [1.56, 1.56, 1.56, 1.56]}, "by_charge": {"+1": {"nearest_atoms_Å": {"B": [1.56, 1.56, 1.56, 2.15]}, "guest_off_its_site_Å": 0.27, "largest_move_of_a_host_atom_Å": 0.31, "the_cell's_moment_μB": 0, "highest_filled_orbital": {"eV": -0.32, "percent_on_the_guest": 2}, "lowest_empty_orbital": {"eV": 2.63, "percent_on_the_guest": 39}}, "0": {"nearest_atoms_Å": {"B": [1.55, 1.55, 1.66, 1.65]}, "guest_off_its_site_Å": 0.07, "largest_move_of_a_host_atom_Å": 0.07, "the_cell's_moment_μB": 1, "moment_on_the_guest_μB": 0.33, "highest_filled_orbital": {"eV": 0.03, "percent_on_the_guest": 8}, "lowest_empty_orbital": {"eV": 2.28, "percent_on_the_guest": 31}}, "-1": {"no_atom_moved_in_this_functional": true, "nearest_atoms_Å": {"B": [1.55, 1.55, 1.55, 1.55]}, "guest_off_its_site_Å": 0.0, "largest_move_of_a_host_atom_Å": 0.02, "the_cell's_moment_μB": 0, "highest_filled_orbital": {"eV": 0.37, "percent_on_the_guest": 18}, "lowest_empty_orbital": {"eV": 7.45, "percent_on_the_guest": 0}}}}}, "structure": {"host": {"relaxed_in": "r²SCAN", "relaxed_by": "our DFT code", "cell": {"a": 3.61}, "sites": [["B", "4a", 0, 0, 0], ["N", "4c", 0.25, 0.25, 0.25]], "starting_structure": "a measured one from the Crystallography Open Database"}, "defect_in_r²SCAN": {"supercell_vectors_Å": [[-7.219, 0.0, 7.219], [0.0, 7.219, 7.219], [-7.219, 7.219, 0.0]], "the_16_nearest_atoms_from_the_guest_by_charge_Å": {"+1": [["B", -1.02, 0.83, 0.82], ["B", 0.82, -1.03, 0.82], ["B", 0.81, 0.81, -1.06], ["B", -1.07, -1.08, -1.09], ["N", 1.73, 1.73, -0.08], ["N", 1.74, -0.08, 1.73], ["N", -0.08, 1.74, 1.73], ["N", -1.9, -0.08, 1.73], ["N", -1.9, 1.73, -0.09], ["N", -0.08, -1.91, 1.73], ["N", 1.73, -1.91, -0.09], ["N", 1.73, -0.08, -1.92], ["N", -0.08, 1.73, -1.92], ["N", -1.87, -1.87, -0.08], ["N", -1.87, -0.08, -1.89], ["N", -0.08, -1.88, -1.89]], "0": [["B", 0.87, -0.86, 0.96], ["B", -0.97, -0.86, -0.87], ["B", 0.86, 1.01, -0.86], ["B", -0.98, 1.02, 0.97], ["N", 1.76, 0.06, -1.77], ["N", -0.04, -1.76, -1.78], ["N", 1.78, -1.76, 0.04], ["N", -0.03, -1.77, 1.85], ["N", -1.86, -1.77, 0.03], ["N", 1.78, 0.05, 1.85], ["N", -1.86, 0.05, -1.78], ["N", -0.04, 1.88, -1.78], ["N", -1.83, 0.05, 1.83], ["N", 1.78, 1.88, 0.04], ["N", -0.03, 1.86, 1.84], ["N", -1.84, 1.87, 0.03]], "-1": [["B", -0.9, -0.9, -0.89], ["B", 0.9, 0.9, -0.89], ["B", 0.9, -0.9, 0.9], ["B", -0.9, 0.9, 0.9], ["N", 1.82, -1.82, 0.0], ["N", 0.0, -1.82, -1.82], ["N", -1.82, 0.0, -1.82], ["N", 1.82, 0.0, -1.82], ["N", 0.0, 1.82, -1.82], ["N", -1.82, 1.82, 0.0], ["N", 1.82, 0.0, 1.82], ["N", -1.82, -1.82, 0.0], ["N", 1.82, 1.82, 0.0], ["N", 0.0, 1.82, 1.82], ["N", 0.0, -1.82, 1.82], ["N", -1.82, 0.0, 1.82]]}}}, "notes": {"on all the methods": ["Charges from +3 to −1 were calculated, in a supercell of 128 atoms whose images lie 10.2 Å apart. There, at one mean-value k-point, away from Γ, VASP relaxed 27 defect structures with PBEsol, and then, with r²SCAN, the best at each charge that the defect held. A relaxation stops, often at its first step in the second functional, once it is predicted to gain under 4 meV more in the first or 8 meV in the second (16 after its first step), and that gain is counted. One that runs out of steps may have up to 50 meV left. The size correction (after Kumagai and Oba) uses a static permittivity of 6.9. Of the structures in PBEsol, 12 began from random distortions, at charges of +1, 0 and −1. Where PBEsol left other forms near the best there, the lowest few were relaxed in r²SCAN too. That stage found no clearly lower state that is counted. After all that, one more structure was supplied, since other runs of ours suggested a lower state or a further stable charge. At +1 there was one from a separate search of ours for the same defect, in r²SCAN and HSE06, whose moves of the atoms were copied from a wider supercell. That one was relaxed in r²SCAN in the first supercell and, if it was sound there, in the larger one, which decides. That lowered r²SCAN's own state by 0.88 eV at +1. No such find was supplied at other charges, whose changes in the larger supercell stay as they were.", "Only the nearest neighbours are listed, so longer bonds may be left out.", "Every value leaves out spin–orbit coupling, which in r²SCAN hardly changes the host's gap.", "The host was relaxed with its symmetry kept. On a coarser k-mesh that both codes took, VASP's gap with the supercell's PAW files differs from our DFT code's in HSE06 by −0.008 eV (−0.1%), and in DD-RSH-CAM by −0.005 eV (−0.1%).", "DD-RSH-CAM's share of exact exchange comes from the electronic permittivity in r²SCAN, and wasn't made self-consistent. Fitted to the screening in the random-phase approximation on r²SCAN's bands, its inverse range is 1.65 Å⁻¹.", "The search can still miss a lower structure. In 91 settled defects of a random sample, twelve further random starting structures at each charge that they held lowered the least energy at some Fermi level by over 0.1 eV in 11, in r²SCAN's first supercell. The median of those falls was 0.4 eV (17% of the gap), and the largest 1.9 eV. Counting unstable charges too, 27 of 424 states fell by over 0.1 eV. This record's values include no such further random structures.", "To scale any error here, 0.1 eV is 1.7% of this crystal's gap in HSE06. The tests and other runs of ours that the methods' notes cite mostly used earlier builds of the programs."], "on r²SCAN": ["Aligned by the mean electrostatic potential, HSE06's valence-band top lies 0.70 eV below r²SCAN's, and its conduction-band bottom 0.11 eV above r²SCAN's, whose gap is 4.98 eV with the supercell's settings. Unless it is said below, a deep level stays put while those edges move, so its depth changes by that edge's shift.", "With r²SCAN, VASP also relaxed the states that are stable or nearly so in a larger supercell, of 280 atoms whose images lie 13.0 Å apart, and corrected them likewise. That changed their energies by +0.12 eV at +1, +0.09 eV at 0, +0.13 eV at 0 with the hole trapped, −0.03 eV at 0 with the hole trapped in another way and −0.03 eV at −1. The results include those changes, while the structures and the relaxation that follows a capture are the first cell's. Any other charge takes the change of the nearest one that was repeated without a trapped carrier. Counting from the valence-band top, the first cell alone gave (+1/0) unsettled at 0.54 eV; (0/−1) at 1.45 eV. A still larger cell might move (0/−1) by up to as much again, either way.", "The level (+1/0) isn't settled, since if the localised hole comes out too deep, it comes out too near the valence band. The crossing (+1/−1) doesn't depend on that, and lies 0.92 eV above the valence-band top. At the level (0/−1) the hole is localised on and around one C (one with 4 B neighbours). Its energy is taken from the orbital that it empties, in the distorted cell with that orbital filled, since r²SCAN would spread it out, and moves with the valence-band top from r²SCAN to HSE06.", "At a charge of −1, it has 4 B at 1.55 Å, where N had 4 B at 1.56 Å. At a charge of +1, it has 4 B at 1.55 to 1.87 Å, where N had 4 B at 1.56 Å. At a charge of 0 the defect has the localised hole. 31% of its orbital is on one C, with 18% on one B and 7% on one N nearby. The C's 4 bonds to B, of 1.55 Å, lengthen by between 0.00 and 0.16 Å.", "The following capture's numbers are only for information, and aren't settled, since the carrier is loosely trapped, and in an earlier test in GaN such a one's emission came out 0.8 eV too low, or 23% of its gap. At a charge of 0 the defect can capture an electron from the conduction-band bottom, which frees 4.48 eV. The atoms then move, by 0.5 amu^½ Å in mass-weighted distance, and give 0.80 eV to phonons, so the emission peaks at 3.68 eV. Of that relaxation, 0.18 eV is the correction for the cell's size, mostly for the ions' polarisation beyond it. The motion and its forces are only those within the cell. By the forces that set off that motion, the phonons' mean energy is 133 meV, and so the Huang–Rhys factor is 6.0. That makes the band 0.77 eV wide at half its height in the cold, and 0.77 eV at 300 K. The two states' parabolas cross 4.2 eV up, which is the classical barrier to capture without light. Any error in HSE06's gap passes into these energies.", "These numbers aren't settled, and are only for information. With the Fermi level at the valence-band top, the formation energy came out at 5.52 eV at a charge of +3 and 3.03 eV at +2. Counted from the valence-band top, the runs put the level (+1/0) at 0.53 eV.", "N₂ is taken as no richer than at 1000 K and 1 bar, and all else is at 0 K. With the Fermi level less than 2.15 eV below the conduction-band bottom its energy is below zero, so it would form until it had pushed the Fermi level back.", "In GaN, two holes that spread as far over their neighbours as this one still came out about 0.2 eV too deep, or 6% of its gap, in the larger supercell. HSE06 often makes so wide a gap too narrow, by a few tenths of an eV or, in the widest, by over 2 eV, so levels may lie further from one edge or both than is given, and one just inside the true gap may be missed. The edges' error also passes into the formation energies of charged states, and of those with a shallow or localised carrier.", "The chemical potentials rest on energies at 0 K in r²SCAN, by our DFT code, of the elements, the host and any competing phases, each relaxed within its symmetry and searched for lower magnetic states in small cells. Those phases were picked from lists of known and predicted crystals by earlier calculations and learned potentials' estimates, so one may have been missed. Unmeasured cells that seem to be only the host with a little of the guest weren't counted."], "on HSE06": ["Our DFT code then relaxed the perfect cell and seven of the defect's structures in HSE06, on the same lattice. The perfect cell's atoms hardly moved. The valence-band top is the perfect cell's highest level, moved by HSE06's step from its k-point to the true top, and the gap of 5.8 eV is HSE06's by our DFT code.", "At each structure's end our DFT code searched for a lower electronic state, with the net spin free. The atoms were held in that search, so it can miss a state that is lower only once they have moved. For the states that count it found none more than 0.03 eV lower.", "Last, this hybrid relaxed the defect straight from each supplied structure. At +1 that gave the state that counts, whose gain on relaxing is from there.", "With r²SCAN, VASP also relaxed the states that are stable or nearly so in a larger supercell, of 280 atoms whose images lie 13.0 Å apart, and corrected them likewise. That changed their energies by +0.12 eV at +1, −0.03 eV at 0 and −0.03 eV at −1. HSE06 wasn't run in that cell, and its energies at those charges are given the same changes. A still larger cell might move a level by up to as much again, either way. Any other charge takes the change of the nearest one that was repeated without a trapped carrier. Where its own hole is spread and not trapped, that state takes the change of the one without it.", "As the Fermi level rises through the gap, the defect's charge goes from +1 to 0, then −1. (+1/0) lies 0.21 eV above the valence-band top and 5.58 eV below the conduction-band bottom. (0/−1) lies 1.06 eV above the valence-band top and 4.73 eV below the conduction-band bottom.", "Counting from the valence-band top, the study from r²SCAN's energies, in the same gap, has (+1/0) unsettled at 0.53 eV; (0/−1) at 1.31 eV. That study's energy at a charge of 0 isn't plain r²SCAN's, whose self-interaction tends to spread a carrier. The trapped hole's energy is taken from its orbital, as calculated in the same structure without that carrier.", "At a charge of −1, it has 4 B at 1.55 Å, where N had 4 B at 1.56 Å. At a charge of 0, with one unpaired electron and 31% of the atoms' spin on one C, it has 4 B at 1.55 to 1.65 Å, where N had 4 B at 1.56 Å. At a charge of +1, it has 3 B at 1.55 Å, where N had 4 B at 1.56 Å (of which 1 B is now 2.10 Å away), and lies 0.3 Å off the site.", "In HSE06 some of the charge is in a band at a charge of +3 and +2, so those are left out.", "The defect's own relaxation in HSE06 gained 0.02 eV at +1, 0.05 eV at 0 and 0.00 eV at −1. With self-interaction taken out, the study in r²SCAN traps a hole 1.31 eV from the valence-band top, at a charge of 0. Methods can differ by half an eV or more on such a carrier, even on one structure.", "At a charge of 0 the defect can capture an electron from the conduction-band bottom, which frees 4.73 eV. The atoms then move, by 0.5 amu^½ Å in mass-weighted distance, and give 0.70 eV to phonons, so the emission peaks at 4.03 eV. Of that relaxation, 0.17 eV is the correction for the cell's size, mostly for the ions' polarisation beyond it. The motion and its forces are only those within the cell. By the forces that set off that motion, the phonons' mean energy is 138 meV, and so the Huang–Rhys factor is 5.0. That makes the band 0.73 eV wide at half its height in the cold, and 0.73 eV at 300 K. The two states' parabolas cross 5.9 eV up, which is the classical barrier to capture without light. Any error in HSE06's gap passes into these energies. Stiff modes rule the phonons' mean energy, so the Huang–Rhys factor is a lower bound. This hybrid's light, as it's calculated here, wasn't checked against measurement.", "HSE06 often makes so wide a gap too narrow, by a few tenths of an eV or, in the widest, by over 2 eV, so levels may lie further from one edge or both than is given, and one just inside the true gap may be missed."], "on DD-RSH-CAM": ["Our DFT code then relaxed the perfect cell and eight of the defect's structures in DD-RSH-CAM, on the same lattice. The perfect cell's atoms hardly moved. The valence-band top is the perfect cell's highest level, moved by DD-RSH-CAM's step from its k-point to the true top, and the gap of 6.5 eV is DD-RSH-CAM's by our DFT code. DD-RSH-CAM's share of exact exchange falls from 100% at short range to 22% at long range, which is the inverse of the crystal's electronic permittivity, and is half way between at 0.3 Å.", "At each structure's end our DFT code searched for a lower electronic state, with the net spin free. The atoms were held in that search, so it can miss a state that is lower only once they have moved. For the states that count it found none more than 0.03 eV lower.", "Last, this hybrid relaxed the defect straight from each supplied structure. At +1 that gave the state that counts, whose gain on relaxing is from there.", "With r²SCAN, VASP also relaxed the states that are stable or nearly so in a larger supercell, of 280 atoms whose images lie 13.0 Å apart, and corrected them likewise. That changed their energies by +0.12 eV at +1, −0.03 eV at 0 and −0.03 eV at −1. DD-RSH-CAM wasn't run in that cell, and its energies at those charges are given the same changes. A still larger cell might move a level by up to as much again, either way. Any other charge takes the change of the nearest one that was repeated without a trapped carrier. Where its own hole is spread and not trapped, that state takes the change of the one without it.", "As the Fermi level rises through the gap, the defect's charge goes from +1 to 0, then −1. (+1/0) lies 0.71 eV above the valence-band top and 5.83 eV below the conduction-band bottom. (0/−1) lies 1.49 eV above the valence-band top and 5.05 eV below the conduction-band bottom.", "Counting from the valence-band top, the study from r²SCAN's energies, in HSE06's gap of 5.8 eV, has (+1/0) unsettled at 0.53 eV; (0/−1) at 1.31 eV. That puts (0/−1) 4.48 eV below HSE06's conduction-band bottom. That study's energy at a charge of 0 isn't plain r²SCAN's, whose self-interaction tends to spread a carrier. The trapped hole's energy is taken from its orbital, as calculated in the same structure without that carrier.", "At a charge of −1, it has 4 B at 1.55 Å, where N had 4 B at 1.56 Å. At a charge of 0, with one unpaired electron and 33% of the atoms' spin on one C, it has 4 B at 1.55 to 1.66 Å, where N had 4 B at 1.56 Å. At a charge of +1, it has 3 B at 1.56 Å, where N had 4 B at 1.56 Å (of which 1 B is now 2.15 Å away), and lies 0.3 Å off the site.", "In DD-RSH-CAM some of the charge is in a band at a charge of +3, so that state is left out.", "The defect's own relaxation in DD-RSH-CAM gained 0.25 eV at +2, 0.03 eV at +1, 0.09 eV at 0 and 0.00 eV at −1. With self-interaction taken out, the study in r²SCAN traps a hole 1.31 eV from the valence-band top, at a charge of 0. Methods can differ by half an eV or more on such a carrier, even on one structure.", "At a charge of 0 the defect can capture an electron from the conduction-band bottom, which frees 5.05 eV. The atoms then move, by 0.6 amu^½ Å in mass-weighted distance, and give 0.77 eV to phonons, so the emission peaks at 4.28 eV. Of that relaxation, 0.17 eV is the correction for the cell's size, mostly for the ions' polarisation beyond it. The motion and its forces are only those within the cell. By the forces that set off that motion, the phonons' mean energy is 138 meV, and so the Huang–Rhys factor is 5.6. That makes the band 0.77 eV wide at half its height in the cold, and 0.77 eV at 300 K. The two states' parabolas cross 5.9 eV up, which is the classical barrier to capture without light. Any error in DD-RSH-CAM's gap passes into these energies. Stiff modes rule the phonons' mean energy, so the Huang–Rhys factor is a lower bound. This hybrid's light, as it's calculated here, wasn't checked against measurement."]}, "run_times": ["HSE06 single point, with a search for lower states, in our DFT code, 2 runs (128 atoms): 106 to 215 s each on 8 vCPUs (AMD EPYC).", "HSE06 relaxation, with a search for lower states, in our DFT code, 8 runs (128 atoms): 81 to 2,361 s each on 8 vCPUs (AMD EPYC, Intel Xeon).", "HSE06 band edges of the host in our DFT code (2 atoms): 5 s on 16 vCPUs (AMD EPYC).", "DD-RSH-CAM single point, with a search for lower states, in our DFT code, 2 runs (128 atoms): 98 to 271 s each on 8 vCPUs (AMD EPYC).", "DD-RSH-CAM relaxation, with a search for lower states, in our DFT code, 9 runs (128 atoms): 178 to 5,052 s each on 8 vCPUs (AMD EPYC, Intel Xeon).", "DD-RSH-CAM band edges of the host in our DFT code (2 atoms): 8 s on 16 vCPUs (AMD EPYC).", "HSE06 single point of a reference in our DFT code, 2 runs (2 to 4 atoms): 8 to 26 s each on 8 vCPUs (AMD EPYC).", "r²SCAN single point, with a search for lower states, in our DFT code, 4 runs (128 atoms): 38 to 84 s each on 8 vCPUs (AMD EPYC, Intel Xeon).", "r²SCAN single point of a reference in our DFT code, 2 runs (2 to 4 atoms): 3 to 4 s each on 8 vCPUs (AMD EPYC)."]}